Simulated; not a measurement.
{"formula": "HgPtTeO6", "space_group": "P-31c", "property": "band gap", "method": {"name": "HSE06, without phonons or spin–orbit coupling, but for the values that name the coupling", "program": "dft", "known_error": "We have no test on such crystals, and in our tests on nine compounds of Pd, Pt or Ir without moments, none an oxide, fluoride or chloride, HSE06 missed the measured gap by 0.3 eV on average, either way."}, "notes": ["HSE06's band edges were sought on its k-mesh, at points where the ground state's bands lie at or near their edges, and where its own levels pointed to a narrower gap. So a place that symmetry doesn't fix is usually taken from those bands, and is only rough.", "The change that spin–orbit coupling makes to the gap is from HSE06 made self-consistent with it.", "Coordinates of k are in the reciprocal axes of the conventional cell."], "structure": {"cell": {"a": 5.233, "c": 9.877}, "sites": [["Hg", "2b", 0, 0, 0], ["Pt", "2c", "1/3", "2/3", 0.25], ["Te", "2d", "2/3", "1/3", 0.25], ["O", "12i", 0.0082, 0.3701, 0.6417]], "relaxed_in": "r²SCAN", "starting_structure": "a calculated one from the Alexandria database"}, "values": {"band_gap_eV": 2.24, "gap_type": "indirect", "valence_top_at": "near k = (0.24, 0.24, 0.46)", "conduction_bottom_at": "Γ", "least_direct_gap_eV": 2.35, "least_direct_gap_at": "Γ", "band_gap_with_spin_orbit_eV": 2.17, "least_direct_gap_with_spin_orbit_eV": 2.25}, "ground_state": {"method": "r²SCAN", "program": "dft", "energy_above_hull_meV_per_atom": 0, "band_gap_eV": 1.1, "band_gap_with_spin_orbit_eV": 1.04, "magnetic_order": "none"}, "run_times": {"this_property": ["HSE06 single point with band energies, 2 runs (18 atoms): 18 s (32 k-points, bands at 1 k-point) and 35 s (75 k-points, bands at 4 k-points) on 16 vCPUs (Intel Xeon).", "HSE06+SOC single point with band energies (18 atoms, 32 k-points, bands at 1 k-point): 92 s on 32 vCPUs (Intel Xeon).", "Together these used 63 vCPU-minutes."]}}